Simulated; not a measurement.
{"formula": "Na2PmPuTe4", "space_group": "P2/m", "property": "effective masses", "method": {"name": "r²SCAN+rVV10 without spin–orbit coupling or phonons, as the bare bands' conductivity masses, averaged over each edge's carriers at 300 K", "program": "Our DFT code and BoltzTraP2 26.3.1", "known_error": "We have no test on magnets or on bands as narrow as its electrons', whose masses depend strongly on the functional, and whose real carriers often hop as small polarons."}, "notes": ["A carrier's mass is the harmonic mean over directions.", "The distance to the next band is the least at one k-point, among the states within 0.1 eV of the edge.", "Real 4f levels, which are left out, can lie within the gap, and then take the place of a band edge.", "The moments are held in their order, which a real crystal may have lost at 300 K. Another order, even of nearly the same energy, can halve or double a heavy mass.", "In reality an actinide's 5f bands are much changed by spin–orbit coupling and by correlation, which are left out, so the figures for any edge that is made of them are only a rough guide.", "The remaining notes are on the crystal's structure and ground state.", "Pm is calculated as trivalent, with its 4f electrons held in the core, so their moment and levels are left out. Its PAW file is pslibrary's, regenerated with an added f projector that was set by agreement with VASP.", "A partly filled 5f shell has several states in r²SCAN, and a calculation can end in one that is up to 0.1 eV per atom above the lowest, with another gap and another ranking of the magnetic orders.", "With moments on an open 5f shell, the gap in r²SCAN+rVV10 was typically one to two thirds of HSE06's in our tests, both without spin–orbit coupling, which may narrow them.", "With spin–orbit coupling a gap in r²SCAN+rVV10 is usually too narrow, so it needn't be nearer the real one than the gap without.", "The ground state's values with spin–orbit coupling are our DFT code's without it, plus the changes that VASP finds in r²SCAN, since our DFT code can't add it with our PAW files that hold 4f electrons in the core.", "r²SCAN+rVV10 can choose the wrong magnetic order, or give one to a crystal that really has none."], "caution": "Some of these results are doubtful; see the notes after them.", "structure": {"cell": {"a": 7.771, "b": 4.522, "c": 7.837, "beta": 109.53}, "sites": [["Na", "1a", 0, 0, 0], ["Na", "1e", 0.5, 0.5, 0], ["Pm", "1f", 0, 0.5, 0.5], ["Pu", "1g", 0.5, 0, 0.5], ["Te", "2m", 0.2479, 0, 0.7411], ["Te", "2n", 0.2539, 0.5, 0.2601]], "relaxed_in": "r²SCAN+rVV10", "starting_structure": "a calculated one from the Alexandria database"}, "values": {"electron_mass_mₑ": 9.9, "electron_masses_by_direction_mₑ": {"at 5° from a": 4.6, "along b": 16, "at 5° from the normal to the ab plane": 38}, "electron_density_of_states_mass_mₑ": 10, "effective_density_of_conduction_states_at_300_K_per_cm3": 8.5e+20, "distance_to_the_next_conduction_band_of_its_spin_eV": 0.02, "hole_mass_mₑ": 0.59, "hole_masses_by_direction_mₑ": {"along b": 0.29, "at 4° from a": 0.72, "at 4° from the normal to the ab plane": 3.9}, "hole_density_of_states_mass_mₑ": 0.8, "effective_density_of_valence_states_at_300_K_per_cm3": 1.8e+19, "distance_to_the_next_valence_band_of_its_spin_eV": 0.14}, "ground_state": {"method": "r²SCAN+rVV10", "program": "our DFT code", "energy_above_hull_meV_per_atom": 0, "magnetic_order_without_4f_moments": "antiferromagnetic"}, "notes_on_the_results": {"notes": ["HSE06 puts a band edge in another valley, so the masses may differ from these.", "The gap of these bands, 0.72 eV, is well under HSE06's, 1.74, so a light band's mass is probably too light.", "The magnetic cell is twice as large as the crystal's primitive cell. That folds the bands, so the next band can be the same one, brought from another wavevector.", "The remaining notes are on the crystal's structure and ground state.", "The ground state's moments on plutonium are the spins alone, without the orbital moments that spin–orbit coupling brings. The real moments on plutonium, and their order, may be quite different, or they may vanish.", "The ground state's band edges weren't searched for again with spin–orbit coupling, so its gap with that may be too wide."]}, "run_times": {"this_property": ["Our DFT code, r²SCAN+rVV10 single point with band energies, 6 runs (16 atoms, 96 k-points, spin-polarised): from 62 s (bands at 35 k-points) to 5.7 min (bands at 320 k-points) on 16 vCPUs (AMD EPYC), summing to 17 min.", "BoltzTraP2, band interpolation and Boltzmann transport (16 atoms, 12 bands, 507 irreducible k-points): 17 s on 4 vCPUs (AMD EPYC).", "Together these used 4.6 vCPU-hours."]}}